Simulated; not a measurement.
{"material": "Pt₅Ga₃ on GaN(000-1)", "family": "contacts to nitride semiconductors", "design": {"semiconductor": "GaN", "face": "(000-1)", "contact": "Pt5Ga3"}, "name": "Pt₅Ga₃ on GaN(000-1)", "semiconductor": "GaN", "semiconductor_face": "(000-1)", "contact": "Pt5Ga3", "contact_structure": "relaxed from COD 1523253", "contact_space_group": "Cmmm", "spin": "none, so any magnetic order is left out", "terminating_element": null, "segregated_element": null, "method": "Periodic cells of alternating semiconductor and contact, each with two interfaces and its own orientation of the contact, which takes the strain. The learned potential PET-MAD chose each cell's endings and arrangement. Our DFT code then relaxed all but the semiconductor's middle in r²SCAN (PAW, 480 eV). A barrier joins r²SCAN's Fermi level to the bulk's HSE06 band edges through the electrostatic potential in that middle, with spin–orbit coupling in the valence edge. It is the named face's, and the interface energy is the mean of that face's and the opposite one's. The interface energy is against the bulk semiconductor and the strained contact, whose strain energy is the learned potential's, at the chemical potentials given, and against the pure element for any added atoms. A relaxation has settled once its forces are under 0.12 eV/Å and the next step promises under 0.03 eV, or once they are under 0.35 eV/Å and two steps have gained under 0.03 eV.", "check_against_measurements": {"summary": "This method failed its comparison with measurements on such contacts. Against published electron barriers of 13 contacts on GaN and AlN, it was 1.16 eV off (root mean square), though studies of n-type and p-type layers differ by more than that among themselves. Within one study, the difference between two contacts was 1.00 eV off, which is worse than the 0.42 eV of predicting none. AlGaN₂, BN, most compounds and interface energies are unchecked. That comparison came before the search was made to favour stoichiometric faces, and a rerun of most of its cases was still worse than predicting none. The calculated gaps of GaN and AlN are 3.15 and 5.61 eV, against a measured 3.43 (Liu et al., MRS Proceedings) and 6.02 (Physical Review B 82, 075208, 2010). So these values are this method's, and aren't known to be a real contact's.", "properties": {}}, "notes": ["on this polar face the barrier is rough, as the potential's slope in the semiconductor's middle is followed in a straight line to the face", "every interface is clean and at 0 K; the search lets the outer 3 to 4 Å of each crystal mix, which for a reactive metal can take up most or all of the contact, as that may be only 11 Å thick", "the search is short and can miss the lowest arrangement, and the barriers have no image lowering or band bending", "the k-mesh is shifted to leave out the zone's centre, so states at a band's very edge aren't sampled; a negative barrier means that the Fermi level lies in the band, and its size is rough", "VASP supplied the band edges' small steps from the k-mesh to the true extrema, and the spin–orbit shift", "the search could add or remove outer atoms, so the element that meets the contact needn't be the one that usually ends this face"], "electron_barrier_eV": 1.14, "hole_barrier_eV": 2.01, "hse06_band_gap_eV": 3.15, "interface_energy_J_per_m2": 1.12, "values_are": "means over the cells", "cells_without_a_result": 0, "barrier_standard_error_eV": 0.28, "barrier_standard_error_is": "from these cells' scatter", "chemical_potentials_against_the_elements_eV": {"Ga": -0.65, "N": -0.65, "Pt": -0.55}, "cells": [{"contact_face": "(010)", "contact_strains_percent": [6.6, -2.4], "area_angstrom2": 61.6, "formula": "Ga85N55Pt39", "electron_barrier_eV": 1.42, "hole_barrier_eV": 1.73, "interface_energy_J_per_m2": 1.13, "rough_electron_barrier_at_the_opposite_face_eV": 0.16, "k_mesh": [4, 4, 1], "largest_force_eV_per_angstrom": 0.113, "relaxation_settled": true, "thickest_mixed_layer_angstrom": 0.0, "contact_atoms": 63, "contact_atoms_over_3.6_angstrom_from_the_semiconductors": 44, "structure_from_the_learned_potential": {"lattice_angstrom": [[6.377, 5.523, 0.0], [-7.971, 2.761, 0.0], [1.296, -1.331, 38.299]], "species": ["Ga", "Ga", "Pt", "Pt", "Pt", "Pt", "Ga", "Ga", "Ga", "Pt", "Ga", "Pt", "Pt", "Pt", "Pt", "Ga", "Ga", "Ga", "Ga", "Ga", "Ga", "Ga", "N", "N", "N", "N", "N", "N", "Ga", "Ga", "Ga", "Ga", "Ga", "Ga", "N", "Ga", "N", "N", "N", "N", "N", "N", "Ga", "Ga", "Ga", "Ga", "Ga", "Ga", "Ga", "N", "N", "N", "N", "N", "N", "N", "Ga", "Ga", "Ga", "Ga", "Ga", "Ga", "Ga", "N", "N", "N", "N", "N", "N", "N", "Ga", "Ga", "Ga", "Ga", "Ga", "Ga", "Ga", "N", "N", "N", "N", "N", "N", "N", "Ga", "Ga", "Ga", "Ga", "Ga", "Ga", "Ga", "N", "N", "N", "N", "N", "N", "N", "Ga", "Ga", "Ga", "Ga", "Ga", "Ga", "Ga", "N", "N", "N", "N", "N", "N", "N", "Ga", "Ga", "Ga", "Ga", "Ga", "Ga", "Ga", "N", "N", "N", "N", "N", "N", "N", "Ga", "Ga", "Ga", "Ga", "Ga", "Ga", "Ga", "Pt", "Pt", "Pt", "Pt", "Ga", "Ga", "Ga", "Ga", "Pt", "Pt", "Pt", "Pt", "Pt", "Pt", "Ga", "Ga", "Pt", "Pt", "Pt", "Pt", "Ga", "Ga", "Ga", "Ga", "Pt", "Pt", "Pt", "Pt", "Pt", "Pt", "Ga", "Ga", "Pt", "Pt", "Pt", "Pt", "Ga", "Ga", "Ga", "Ga", "Pt", "Pt", "Pt", "Pt", "Pt", "Pt"], "cartesian_positions_angstrom": [[2.75, 2.655, -15.24], [5.779, 5.637, -15.179], [-2.206, 5.155, -14.845], [-0.404, 2.958, -14.854], [2.923, 5.804, -14.81], [-5.3, 2.534, -14.784], [0.283, 5.468, -14.391], [-2.819, 2.759, -13.986], [4.372, 4.072, -13.316], [-1.1, 7.244, -13.169], [1.061, 1.419, -13.25], [1.788, 3.815, -13.173], [-4.284, 4.449, -12.97], [-1.466, 1.043, -12.844], [1.6, 6.49, -12.261], [-4.791, 2.983, -10.926], [-0.108, 5.51, -10.902], [3.324, 5.515, -10.849], [6.359, 5.514, -10.778], [1.621, 2.854, -10.794], [-3.236, 5.439, -10.787], [-1.599, 2.638, -10.774], [-0.038, 3.709, -10.158], [-1.631, 6.406, -10.113], [-6.407, 3.736, -10.106], [-3.15, 3.624, -10.05], [3.212, 3.727, -10.057], [-1.586, 0.874, -9.928], [-0.008, 3.671, -8.172], [-6.395, 3.692, -8.158], [-1.618, 6.436, -8.148], [-3.166, 3.668, -8.118], [3.194, 3.679, -8.124], [-1.58, 0.914, -8.031], [-0.016, 5.509, -7.503], [1.594, 6.443, -7.727], [-4.79, 2.78, -7.485], [1.587, 2.766, -7.507], [-3.192, 5.511, -7.481], [-1.574, 8.259, -7.47], [-1.58, 2.767, -7.46], [3.191, 5.509, -7.433], [-4.784, 2.797, -5.474], [-3.188, 5.52, -5.52], [-1.588, 2.762, -5.505], [-0.03, 5.504, -5.48], [0.017, -0.008, -5.512], [1.588, 2.766, -5.536], [3.21, 5.503, -5.447], [-6.38, 3.693, -4.882], [3.186, 3.665, -4.88], [-3.181, 3.683, -4.88], [-1.601, 6.44, -4.88], [-1.581, 0.918, -4.881], [0.003, 3.677, -4.88], [1.586, 6.446, -4.913], [-6.377, 3.682, -2.917], [3.188, 3.682, -2.917], [-3.188, 3.682, -2.917], [-1.594, 6.443, -2.917], [-1.594, 0.92, -2.917], [0.0, 3.682, -2.917], [1.594, 6.443, -2.917], [-4.783, 2.761, -2.277], [-3.188, 5.522, -2.277], [-1.594, 2.761, -2.277], [0.0, 5.522, -2.277], [0.0, 0.0, -2.277], [1.594, 2.761, -2.277], [3.188, 5.522, -2.277], [-4.783, 2.761, -0.32], [-3.188, 5.522, -0.32], [-1.594, 2.761, -0.32], [0.0, 5.522, -0.32], [0.0, 0.0, -0.32], [1.594, 2.761, -0.32], [3.188, 5.522, -0.32], [-6.377, 3.682, 0.32], [3.188, 3.682, 0.32], [-3.188, 3.682, 0.32], [-1.594, 6.443, 0.32], [-1.594, 0.92, 0.32], [0.0, 3.682, 0.32], [1.594, 6.443, 0.32], [-6.377, 3.682, 2.277], [3.188, 3.682, 2.277], [-3.188, 3.682, 2.277], [-1.594, 6.443, 2.277], [-1.594, 0.92, 2.277], [0.0, 3.682, 2.277], [1.594, 6.443, 2.277], [-4.783, 2.761, 2.917], [-3.188, 5.522, 2.917], [-1.594, 2.761, 2.917], [0.0, 5.522, 2.917], [0.0, 0.0, 2.917], [1.594, 2.761, 2.917], [3.188, 5.522, 2.917], [-4.792, 2.761, 4.86], [-3.176, 5.536, 4.866], [-1.587, 2.761, 4.856], [0.002, 5.53, 4.868], [-0.002, -0.006, 4.863], [1.595, 2.765, 4.865], [3.185, 5.526, 4.86], [-6.389, 3.682, 5.508], [3.192, 3.685, 5.509], [-3.189, 3.684, 5.468], [-1.581, 6.448, 5.55], [-1.596, 0.918, 5.501], [0.001, 3.689, 5.51], [1.596, 6.445, 5.524], [-3.183, 3.679, 7.389], [3.192, 3.687, 7.45], [-6.416, 3.69, 7.453], [-1.603, 0.918, 7.44], [-0.003, 3.694, 7.456], [1.597, 6.442, 7.475], [-1.559, 6.459, 7.523], [-4.797, 2.784, 8.043], [-3.171, 5.507, 8.056], [-1.614, 2.772, 8.055], [1.598, 2.756, 8.084], [3.192, 5.522, 8.118], [6.355, 5.537, 8.163], [0.031, 5.522, 8.173], [-4.756, 3.043, 9.94], [-3.183, 5.272, 9.956], [-1.625, 2.559, 10.026], [1.607, 2.974, 10.049], [3.206, 5.522, 10.088], [-0.328, 0.334, 10.109], [0.38, 5.221, 10.113], [1.704, 6.798, 11.602], [4.731, 4.283, 11.608], [-1.428, 4.405, 11.627], [-6.486, 3.882, 11.641], [-0.767, 6.908, 12.208], [-3.957, 4.151, 12.314], [0.033, 2.77, 13.017], [3.215, 5.537, 13.312], [-2.531, 2.491, 13.664], [2.597, 3.055, 13.666], [0.588, 5.177, 13.744], [-0.529, 0.361, 13.748], [-5.456, 2.648, 13.889], [-2.441, 5.65, 13.877], [-0.77, 6.918, 15.329], [-3.954, 4.156, 15.321], [1.227, 1.458, 15.672], [4.217, 4.406, 15.662], [2.246, 6.645, 15.658], [-1.169, 4.075, 15.672], [1.557, 4.084, 15.895], [-1.491, 1.464, 15.898], [-5.544, 2.759, 17.438], [-2.369, 5.543, 17.441], [0.238, 5.78, 17.524], [-2.993, 2.979, 17.557], [-1.777, 8.055, 17.554], [-4.924, 5.325, 17.544], [0.046, 2.781, 17.746], [3.206, 5.505, 17.931], [-1.544, 1.429, 19.208], [1.579, 4.133, 19.278], [-1.273, 4.338, 19.568], [1.83, 7.111, 19.582], [1.395, 1.242, 19.562], [4.587, 3.902, 19.586], [-0.767, 6.917, 19.879], [-3.957, 4.149, 19.879], [0.026, 2.768, 21.314], [3.216, 5.555, 21.354], [-0.612, 0.252, 21.372], [2.61, 3.024, 21.488], [-2.549, 2.55, 21.408], [0.66, 5.316, 21.503], [-2.331, 5.526, 21.848], [-5.57, 2.745, 21.828]]}, "structure_relaxed_in_r2scan": {"lattice_angstrom": [[6.377, 5.523, 0.0], [-7.971, 2.761, 0.0], [1.348, -1.335, 38.291]], "species": ["Ga", "Ga", "Pt", "Pt", "Pt", "Pt", "Ga", "Ga", "Ga", "Pt", "Ga", "Pt", "Pt", "Pt", "Pt", "Ga", "Ga", "Ga", "Ga", "Ga", "Ga", "Ga", "N", "N", "N", "N", "N", "N", "Ga", "Ga", "Ga", "Ga", "Ga", "Ga", "N", "Ga", "N", "N", "N", "N", "N", "N", "Ga", "Ga", "Ga", "Ga", "Ga", "Ga", "Ga", "N", "N", "N", "N", "N", "N", "N", "Ga", "Ga", "Ga", "Ga", "Ga", "Ga", "Ga", "N", "N", "N", "N", "N", "N", "N", "Ga", "Ga", "Ga", "Ga", "Ga", "Ga", "Ga", "N", "N", "N", "N", "N", "N", "N", "Ga", "Ga", "Ga", "Ga", "Ga", "Ga", "Ga", "N", "N", "N", "N", "N", "N", "N", "Ga", "Ga", "Ga", "Ga", "Ga", "Ga", "Ga", "N", "N", "N", "N", "N", "N", "N", "Ga", "Ga", "Ga", "Ga", "Ga", "Ga", "Ga", "N", "N", "N", "N", "N", "N", "N", "Ga", "Ga", "Ga", "Ga", "Ga", "Ga", "Ga", "Pt", "Pt", "Pt", "Pt", "Ga", "Ga", "Ga", "Ga", "Pt", "Pt", "Pt", "Pt", "Pt", "Pt", "Ga", "Ga", "Pt", "Pt", "Pt", "Pt", "Ga", "Ga", "Ga", "Ga", "Pt", "Pt", "Pt", "Pt", "Pt", "Pt", "Ga", "Ga", "Pt", "Pt", "Pt", "Pt", "Ga", "Ga", "Ga", "Ga", "Pt", "Pt", "Pt", "Pt", "Pt", "Pt"], "cartesian_positions_angstrom": [[2.731, 2.642, -15.255], [5.687, 5.672, -15.183], [-2.313, 5.159, -14.865], [-0.47, 2.948, -14.868], [2.887, 5.816, -14.836], [-5.359, 2.545, -14.816], [0.214, 5.473, -14.422], [-2.88, 2.776, -13.954], [4.326, 4.085, -13.328], [-1.14, 7.268, -13.185], [1.016, 1.436, -13.321], [1.743, 3.836, -13.202], [-4.358, 4.463, -12.948], [-1.524, 1.063, -12.845], [1.618, 6.522, -12.275], [-4.786, 3.006, -10.935], [-0.101, 5.517, -10.935], [3.338, 5.513, -10.873], [6.361, 5.515, -10.809], [1.624, 2.853, -10.849], [-3.239, 5.436, -10.803], [-1.601, 2.621, -10.796], [-0.034, 3.706, -10.17], [-1.628, 6.405, -10.111], [-6.409, 3.739, -10.103], [-3.143, 3.619, -10.039], [3.208, 3.723, -10.062], [-1.575, 0.864, -9.916], [-0.005, 3.67, -8.204], [-6.396, 3.697, -8.175], [-1.616, 6.44, -8.168], [-3.153, 3.672, -8.128], [3.195, 3.679, -8.143], [-1.569, 0.914, -8.042], [-0.012, 5.51, -7.499], [1.599, 6.447, -7.779], [-4.786, 2.783, -7.479], [1.588, 2.771, -7.498], [-3.189, 5.517, -7.469], [-1.564, 8.258, -7.452], [-1.569, 2.769, -7.445], [3.193, 5.511, -7.427], [-4.783, 2.793, -5.49], [-3.188, 5.522, -5.526], [-1.584, 2.764, -5.51], [-0.025, 5.505, -5.5], [0.019, -0.01, -5.515], [1.589, 2.767, -5.544], [3.207, 5.506, -5.462], [-6.376, 3.695, -4.873], [3.187, 3.669, -4.871], [-3.182, 3.683, -4.873], [-1.596, 6.437, -4.871], [-1.58, 0.918, -4.872], [0.006, 3.681, -4.87], [1.587, 6.447, -4.896], [-6.377, 3.682, -2.917], [3.188, 3.682, -2.917], [-3.188, 3.682, -2.917], [-1.594, 6.443, -2.917], [-1.594, 0.92, -2.917], [0.0, 3.682, -2.917], [1.594, 6.443, -2.917], [-4.783, 2.761, -2.277], [-3.188, 5.522, -2.277], [-1.594, 2.761, -2.277], [0.0, 5.522, -2.277], [0.0, 0.0, -2.277], [1.594, 2.761, -2.277], [3.188, 5.522, -2.277], [-4.783, 2.761, -0.32], [-3.188, 5.522, -0.32], [-1.594, 2.761, -0.32], [0.0, 5.522, -0.32], [0.0, 0.0, -0.32], [1.594, 2.761, -0.32], [3.188, 5.522, -0.32], [-6.377, 3.682, 0.32], [3.188, 3.682, 0.32], [-3.188, 3.682, 0.32], [-1.594, 6.443, 0.32], [-1.594, 0.92, 0.32], [0.0, 3.682, 0.32], [1.594, 6.443, 0.32], [-6.377, 3.682, 2.277], [3.188, 3.682, 2.277], [-3.188, 3.682, 2.277], [-1.594, 6.443, 2.277], [-1.594, 0.92, 2.277], [0.0, 3.682, 2.277], [1.594, 6.443, 2.277], [-4.783, 2.761, 2.917], [-3.188, 5.522, 2.917], [-1.594, 2.761, 2.917], [0.0, 5.522, 2.917], [0.0, 0.0, 2.917], [1.594, 2.761, 2.917], [3.188, 5.522, 2.917], [-4.796, 2.76, 4.875], [-3.174, 5.536, 4.881], [-1.587, 2.761, 4.872], [0.002, 5.53, 4.884], [-0.002, -0.008, 4.878], [1.595, 2.763, 4.882], [3.185, 5.525, 4.874], [-6.39, 3.682, 5.501], [3.195, 3.686, 5.501], [-3.192, 3.683, 5.456], [-1.579, 6.448, 5.544], [-1.596, 0.917, 5.493], [0.001, 3.69, 5.506], [1.598, 6.444, 5.516], [-3.185, 3.679, 7.39], [3.195, 3.691, 7.461], [-6.424, 3.69, 7.469], [-1.603, 0.92, 7.45], [-0.002, 3.7, 7.473], [1.598, 6.442, 7.489], [-1.552, 6.464, 7.544], [-4.802, 2.785, 8.03], [-3.163, 5.51, 8.037], [-1.613, 2.774, 8.039], [1.602, 2.758, 8.064], [3.193, 5.524, 8.116], [6.348, 5.538, 8.162], [0.036, 5.527, 8.174], [-4.756, 3.067, 9.94], [-3.174, 5.221, 9.945], [-1.659, 2.543, 10.037], [1.66, 2.994, 10.058], [3.195, 5.5, 10.114], [-0.383, 0.351, 10.134], [0.418, 5.206, 10.137], [1.726, 6.842, 11.61], [4.711, 4.218, 11.605], [-1.408, 4.411, 11.61], [-6.513, 3.874, 11.616], [-0.768, 6.902, 12.244], [-3.971, 4.156, 12.328], [0.03, 2.771, 13.016], [3.218, 5.529, 13.298], [-2.552, 2.48, 13.653], [2.604, 3.065, 13.688], [0.614, 5.176, 13.756], [-0.557, 0.362, 13.731], [-5.495, 2.686, 13.892], [-2.423, 5.598, 13.884], [-0.788, 6.921, 15.306], [-3.949, 4.134, 15.322], [1.191, 1.452, 15.69], [4.286, 4.356, 15.681], [2.201, 6.73, 15.679], [-1.164, 4.058, 15.688], [1.594, 4.107, 15.901], [-1.527, 1.438, 15.886], [-5.539, 2.759, 17.439], [-2.367, 5.538, 17.437], [0.227, 5.795, 17.526], [-2.968, 2.997, 17.616], [-1.771, 8.048, 17.586], [-4.925, 5.28, 17.551], [0.049, 2.786, 17.736], [3.168, 5.48, 17.86], [-1.561, 1.398, 19.17], [1.578, 4.129, 19.272], [-1.258, 4.334, 19.55], [1.825, 7.076, 19.56], [1.391, 1.271, 19.556], [4.57, 3.934, 19.553], [-0.768, 6.915, 19.877], [-3.965, 4.155, 19.876], [0.02, 2.767, 21.312], [3.216, 5.553, 21.338], [-0.608, 0.275, 21.342], [2.635, 3.027, 21.492], [-2.572, 2.541, 21.36], [0.646, 5.288, 21.491], [-2.332, 5.54, 21.793], [-5.579, 2.738, 21.8]]}}, {"contact_face": "(111)", "contact_strains_percent": [1.8, -6.7], "area_angstrom2": 35.2, "formula": "Ga48N32Pt23", "electron_barrier_eV": 0.86, "hole_barrier_eV": 2.29, "interface_energy_J_per_m2": 1.12, "rough_electron_barrier_at_the_opposite_face_eV": 1.43, "k_mesh": [6, 4, 1], "largest_force_eV_per_angstrom": 0.083, "relaxation_settled": true, "thickest_mixed_layer_angstrom": 0.0, "contact_atoms": 35, "contact_atoms_over_3.6_angstrom_from_the_semiconductors": 23, "structure_from_the_learned_potential": {"lattice_angstrom": [[4.783, 2.761, 0.0], [-3.188, 5.523, 0.0], [3.203, -1.842, 38.073]], "species": ["Pt", "Ga", "Ga", "Pt", "Ga", "Pt", "Pt", "Pt", "Ga", "Ga", "N", "Ga", "Ga", "N", "N", "N", "Ga", "Ga", "Ga", "Ga", "N", "N", "N", "Ga", "N", "Ga", "Ga", "Ga", "Ga", "N", "N", "N", "N", "Ga", "Ga", "Ga", "Ga", "N", "N", "N", "N", "Ga", "Ga", "Ga", "Ga", "N", "N", "N", "N", "Ga", "Ga", "Ga", "Ga", "N", "N", "N", "N", "Ga", "Ga", "Ga", "Ga", "N", "N", "N", "N", "Ga", "Ga", "Ga", "Ga", "N", "N", "N", "N", "Ga", "Ga", "Pt", "Ga", "Pt", "Pt", "Pt", "Ga", "Pt", "Ga", "Ga", "Pt", "Pt", "Pt", "Pt", "Ga", "Pt", "Ga", "Ga", "Pt", "Pt", "Pt", "Pt", "Ga", "Pt", "Ga", "Ga", "Pt", "Pt", "Pt"], "cartesian_positions_angstrom": [[-1.883, 6.181, -15.941], [3.309, 2.486, -15.258], [-2.212, 3.905, -15.064], [0.453, 5.355, -14.744], [0.528, 2.737, -14.128], [2.953, 5.036, -13.258], [-3.095, 5.82, -13.24], [2.478, 1.759, -12.954], [-0.947, 4.66, -12.834], [1.639, 2.725, -10.753], [0.022, 3.664, -10.118], [3.177, 5.485, -10.747], [4.757, 2.779, -10.752], [1.603, 6.45, -10.082], [3.184, 3.68, -10.034], [1.563, 0.914, -9.988], [-0.017, 5.576, -10.625], [3.188, 3.678, -8.089], [1.602, 6.447, -8.102], [1.581, 0.917, -8.056], [0.007, 5.511, -7.48], [4.772, 2.752, -7.448], [3.195, 5.526, -7.476], [0.011, 3.669, -8.117], [1.593, 2.762, -7.454], [-1.592, 2.764, -5.511], [0.004, 5.518, -5.513], [-0.004, -0.004, -5.496], [1.593, 2.763, -5.5], [1.594, 6.438, -4.874], [-1.592, 6.44, -4.877], [3.187, 3.685, -4.872], [-0.002, 3.681, -4.873], [1.594, 6.443, -2.917], [-1.594, 6.443, -2.917], [3.188, 3.682, -2.917], [0.0, 3.682, -2.917], [-1.594, 2.761, -2.277], [0.0, 5.522, -2.277], [0.0, 0.0, -2.277], [1.594, 2.761, -2.277], [-1.594, 2.761, -0.32], [0.0, 5.522, -0.32], [0.0, 0.0, -0.32], [1.594, 2.761, -0.32], [1.594, 6.443, 0.32], [-1.594, 6.443, 0.32], [3.188, 3.682, 0.32], [0.0, 3.682, 0.32], [1.594, 6.443, 2.277], [-1.594, 6.443, 2.277], [3.188, 3.682, 2.277], [0.0, 3.682, 2.277], [-1.594, 2.761, 2.917], [0.0, 5.522, 2.917], [0.0, 0.0, 2.917], [1.594, 2.761, 2.917], [-1.593, 2.769, 4.859], [0.01, 5.517, 4.873], [-0.001, 0.008, 4.863], [1.587, 2.763, 4.854], [1.602, 6.454, 5.507], [-1.586, 6.448, 5.503], [3.173, 3.686, 5.491], [0.0, 3.671, 5.54], [3.14, 3.704, 7.426], [-1.578, 6.457, 7.439], [1.635, 6.476, 7.453], [-0.007, 3.631, 7.503], [0.026, 5.514, 8.033], [-0.012, 0.051, 8.03], [3.168, 5.516, 8.139], [1.602, 2.737, 8.184], [0.278, 5.522, 9.894], [-0.144, 0.598, 9.878], [2.89, 5.06, 10.256], [1.761, 2.772, 10.205], [-1.502, 6.062, 11.502], [1.049, 7.173, 11.568], [0.741, 4.359, 12.042], [-1.592, 3.544, 12.508], [3.26, 3.795, 12.878], [0.767, 2.212, 13.173], [0.167, 6.543, 13.873], [-2.522, 5.472, 14.206], [2.281, 5.389, 14.83], [-0.175, 4.127, 14.795], [2.031, 2.61, 15.384], [-0.497, 1.554, 15.898], [1.168, 7.181, 16.532], [-1.18, 5.899, 16.477], [1.351, 4.656, 17.19], [-1.163, 3.637, 17.468], [3.387, 3.526, 18.204], [1.001, 2.17, 18.132], [-0.072, 6.155, 18.875], [-2.544, 5.123, 19.157], [2.401, 5.424, 19.82], [-0.062, 3.913, 19.949], [2.481, 2.693, 20.511], [-0.037, 1.549, 20.74], [1.339, 7.144, 21.608], [-1.008, 5.698, 21.659]]}, "structure_relaxed_in_r2scan": {"lattice_angstrom": [[4.783, 2.761, 0.0], [-3.188, 5.523, 0.0], [3.226, -2.0, 38.076]], "species": ["Pt", "Ga", "Ga", "Pt", "Ga", "Pt", "Pt", "Pt", "Ga", "Ga", "N", "Ga", "Ga", "N", "N", "N", "Ga", "Ga", "Ga", "Ga", "N", "N", "N", "Ga", "N", "Ga", "Ga", "Ga", "Ga", "N", "N", "N", "N", "Ga", "Ga", "Ga", "Ga", "N", "N", "N", "N", "Ga", "Ga", "Ga", "Ga", "N", "N", "N", "N", "Ga", "Ga", "Ga", "Ga", "N", "N", "N", "N", "Ga", "Ga", "Ga", "Ga", "N", "N", "N", "N", "Ga", "Ga", "Ga", "Ga", "N", "N", "N", "N", "Ga", "Ga", "Pt", "Ga", "Pt", "Pt", "Pt", "Ga", "Pt", "Ga", "Ga", "Pt", "Pt", "Pt", "Pt", "Ga", "Pt", "Ga", "Ga", "Pt", "Pt", "Pt", "Pt", "Ga", "Pt", "Ga", "Ga", "Pt", "Pt", "Pt"], "cartesian_positions_angstrom": [[-1.945, 6.337, -15.944], [3.214, 2.564, -15.279], [-2.261, 4.047, -14.994], [0.399, 5.445, -14.807], [0.538, 2.887, -14.082], [2.993, 5.116, -13.268], [-3.121, 5.872, -13.313], [2.431, 1.848, -12.982], [-0.947, 4.793, -12.821], [1.632, 2.692, -10.743], [0.027, 3.615, -10.086], [3.185, 5.47, -10.765], [4.754, 2.755, -10.802], [1.6, 6.428, -10.097], [3.187, 3.657, -10.045], [1.562, 0.876, -9.996], [-0.013, 5.507, -10.619], [3.194, 3.66, -8.103], [1.607, 6.43, -8.121], [1.588, 0.897, -8.07], [0.015, 5.492, -7.478], [4.778, 2.733, -7.449], [3.194, 5.506, -7.472], [0.017, 3.642, -8.113], [1.604, 2.741, -7.448], [-1.592, 2.751, -5.515], [0.006, 5.505, -5.518], [-0.002, -0.017, -5.502], [1.597, 2.75, -5.502], [1.596, 6.427, -4.869], [-1.589, 6.428, -4.872], [3.191, 3.674, -4.867], [0.001, 3.669, -4.869], [1.594, 6.443, -2.917], [-1.594, 6.443, -2.917], [3.188, 3.682, -2.917], [0.0, 3.682, -2.917], [-1.594, 2.761, -2.277], [0.0, 5.522, -2.277], [0.0, 0.0, -2.277], [1.594, 2.761, -2.277], [-1.594, 2.761, -0.32], [0.0, 5.522, -0.32], [0.0, 0.0, -0.32], [1.594, 2.761, -0.32], [1.594, 6.443, 0.32], [-1.594, 6.443, 0.32], [3.188, 3.682, 0.32], [0.0, 3.682, 0.32], [1.594, 6.443, 2.277], [-1.594, 6.443, 2.277], [3.188, 3.682, 2.277], [0.0, 3.682, 2.277], [-1.594, 2.761, 2.917], [0.0, 5.522, 2.917], [0.0, 0.0, 2.917], [1.594, 2.761, 2.917], [-1.6, 2.769, 4.864], [0.002, 5.518, 4.876], [-0.007, 0.007, 4.868], [1.58, 2.761, 4.857], [1.594, 6.454, 5.507], [-1.592, 6.449, 5.506], [3.167, 3.685, 5.487], [-0.005, 3.673, 5.534], [3.135, 3.708, 7.427], [-1.589, 6.459, 7.452], [1.626, 6.478, 7.459], [-0.012, 3.635, 7.503], [0.017, 5.516, 8.042], [-0.024, 0.052, 8.032], [3.16, 5.517, 8.12], [1.592, 2.746, 8.182], [0.268, 5.521, 9.904], [-0.156, 0.563, 9.888], [2.901, 5.076, 10.242], [1.74, 2.784, 10.215], [-1.5, 6.093, 11.478], [1.096, 7.132, 11.576], [0.77, 4.339, 12.04], [-1.553, 3.558, 12.501], [3.308, 3.777, 12.866], [0.781, 2.212, 13.166], [0.187, 6.582, 13.878], [-2.478, 5.499, 14.236], [2.293, 5.374, 14.775], [-0.173, 4.162, 14.812], [2.0, 2.6, 15.378], [-0.511, 1.579, 15.892], [1.164, 7.142, 16.52], [-1.169, 5.908, 16.513], [1.393, 4.64, 17.16], [-1.158, 3.669, 17.511], [3.476, 3.53, 18.198], [1.039, 2.226, 18.103], [-0.066, 6.177, 18.901], [-2.524, 5.129, 19.236], [2.415, 5.374, 19.82], [-0.082, 3.934, 19.952], [2.448, 2.729, 20.474], [0.053, 1.592, 20.759], [1.202, 7.108, 21.514], [-1.087, 5.582, 21.751]]}}], "notes_on_the_results": {"known_limit": "This design's search didn't favour stoichiometric faces.", "notes": ["the chemical potentials given are in the middle of the range that the two crystals allow; the search could add or remove atoms at those, as if from a reservoir, and the interface energy includes what that gained; had the two crystals been their only source, with pure elements left over, the same cells would give about 1.6 J/m², or less if those elements reacted in turn"]}, "run_times": ["structure search with the learned potential PET-MAD, 2 runs (103 to 179 atoms): 503 to 783 s each on 16 vCPUs (AMD EPYC, Intel Xeon).", "r²SCAN relaxation in our DFT code, 2 runs (103 to 179 atoms): 74 to 581 s each on 16 vCPUs (AMD EPYC, Intel Xeon).", "r²SCAN single point in our DFT code (179 atoms): 1,350 s on 16 vCPUs (Intel Xeon).", "r²SCAN single point in our DFT code (103 atoms): 133 s on 16 vCPUs (AMD EPYC)."]}